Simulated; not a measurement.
{"formula": "FeCl3", "space_group": "R-3", "property": "surface energy and band edges", "of": {"face": "(1 0 -1 4)", "termination": "FeCl2, with Cl at 0.96 Å beneath it as cut"}, "method": {"name": "r²SCAN+U+rVV10 (U = 2.5 eV on Fe) on a slab, with HSE06 for the band edges that are marked so", "program": "dft", "known_error": "Magnets with a gap are untested, and on ten faces of other crystals ionisation energies were on average 0.8 eV too low in r²SCAN and 0.4 eV off in HSE06, and up to 1.7 and 1.1 too low. No slab in those tests had a U."}, "notes": ["The slab was started in the crystal's magnetic order, and no other was tried at the face.", "The band edges are the crystal's own, and leave out the face's states in the gap.", "Layers, chains or molecules can stay where the learned potential left them, with forces under the limit, so the outer atoms' moves are unsure.", "The moments are sizes, for each element's outermost atoms, however deep those lie. Each is within a sphere whose radius is about 0.4 of its atom's shortest bond, so a change in that bond at the face changes the value by that alone.", "The cut breaks 7.3 Fe–Cl (2.39 Å) bonds per nm², for the two new faces together.", "With a U, the d or f electrons at a face may have several states, and no other was sought.", "The slab is bare and stoichiometric. A learned potential (PET-OMat) chose its cut and starting positions, from which r²SCAN+U+rVV10 relaxed it, with its middle held. A reconstruction may have been missed.", "The remaining notes are on the crystal's structure and ground state.", "In our tests on five chlorides and bromides, the gap in r²SCAN with a U was up to 1.5 eV too narrow.", "r²SCAN+U+rVV10 can choose the wrong magnetic order, or give one to a crystal that really has none."], "caution": "Some of these results are doubtful; see the notes after them.", "values": {"surface_energy_J_per_m2": 0.26, "ionisation_energy_eV": 8.46, "electron_affinity_eV": 6.29, "ionisation_energy_hse06_eV": 9.05, "electron_affinity_hse06_eV": 6.18, "gap_at_face_eV": 1.91, "filled_surface_states_above_valence_top_eV": 0.25, "tensile_surface_stress_averaged_over_directions_N_per_m": 0.0, "outer_atoms_move_out_from_slab_middle_A": {"Cl": {"least": 0.04, "greatest": 1.32}, "Fe": -0.29}, "moment_within_spheres_of_topmost_atoms_μB": {"Fe": 3.85}, "their_moment_within_spheres_in_the_crystal_μB": {"Fe": 4.06}}, "structure": {"cell": {"a": 6.071, "c": 17.353}, "sites": [["Fe", "6c", 0, 0, 0.1665], ["Cl", "18f", 0.0006, 0.3556, 0.4212]], "relaxed_in": "r²SCAN+U+rVV10 (U = 2.5 eV on Fe)", "starting_structure": "a measured one from the Crystallography Open Database", "slab": {"atoms": 96, "thickness_A": 20.1, "surface_cell": {"a": 6.07, "b": 18.18, "gamma": 90.0}}}, "ground_state": {"method": "r²SCAN+U+rVV10", "program": "dft", "energy_above_hull_meV_per_atom": 0, "magnetic_order": "antiferromagnetic"}, "notes_on_the_results": {"notes": ["Relaxing moves Cl atoms by up to 1.9 Å, so the values are of a face that has rearranged, and may no longer end as it was cut.", "Another cut of this face gives 0.24 J/m²."]}, "run_times": {"this_property": ["The learned potential PET-OMat, first guess at the structure, which DFT may not use (16 atoms): 11 s on 4 vCPUs (AMD EPYC).", "The learned potential PET-OMat, screening and relaxations of candidate slabs, 4 runs: from 28 s (at most 96 atoms, 1 face) to 7.2 min (at most 96 atoms, 12 faces) on 16 vCPUs (AMD EPYC), summing to 12 min.", "r²SCAN+U+rVV10 relaxation in a fixed cell, 10 runs (spin-polarised, cell with vacuum): from 16 s (16 atoms, 9 k-points, 4 steps) to 2.8 min (128 atoms, 3 k-points, 4 steps) on 16 vCPUs (AMD EPYC), summing to 14 min.", "r²SCAN+U+rVV10 single point, 16 runs (spin-polarised): from 9 s (16 atoms, 44 k-points) to 2.7 min (128 atoms, 4 k-points, cell with vacuum) on 16 vCPUs (AMD EPYC), summing to 16 min.", "r²SCAN+U+rVV10 single point, 2 runs (16 atoms, spin-polarised, cell with vacuum): 16 s (4 k-points) and 29 s (16 k-points) on 4 vCPUs (AMD EPYC).", "r²SCAN+U+rVV10 single point with band energies, 5 runs (spin-polarised, cell with vacuum): from 28 s (32 atoms, 16 k-points, bands at 8 k-points) to 7.4 min (128 atoms, 4 k-points, bands at 11 k-points) on 16 vCPUs (AMD EPYC), summing to 20 min.", "r²SCAN+U+rVV10 single point with band energies (16 atoms, 25 k-points, bands at 1 k-point, spin-polarised): 14 s on 4 vCPUs (AMD EPYC).", "HSE06 single point with band energies (16 atoms, 25 k-points, bands at 3 k-points, spin-polarised): 43 s on 16 vCPUs (AMD EPYC).", "HSE06 single point, 5 runs (spin-polarised, cell with vacuum): from 26 s (16 atoms, 4 k-points) to 6.1 min (80 atoms, 2 k-points) on 16 vCPUs (AMD EPYC), summing to 18 min.", "Together these used 22 vCPU-hours.", "These runs were for 5 cuts of its faces together."]}}